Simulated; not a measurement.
{"formula": "CsHoCdTe3", "space_group": "Cmcm", "property": "point defect", "of": {"defect": "Pr on Cd's site"}, "method": {"name": "HSE06 supercell at one k-point, with the atoms held where r²SCAN+rVV10 left them after a search in PBEsol, and corrected for its size, with the 4f electrons of Pr held in the core, as many as Pr³⁺ has", "program": "VASP 6.6.1, with our DFT code for the band gap and the permittivities, and pydefect 0.10.1 for the correction", "known_error": "This sort of defect wasn't checked systematically, but donors' levels deeper than 0.1 eV were 0.3 eV from measured ones on average, and anion vacancies' 0.5 eV; any level at which the 4f shell of Pr gains or loses an electron is missing, and so is any charge that needs one."}, "notes": ["Charges from +1 to −1 were calculated, in a supercell of 48 atoms whose images lie 10.7 Å apart. There, at one mean-value k-point, away from Γ, VASP relaxed eleven defect structures with PBEsol, and then, with r²SCAN+rVV10, the best at each charge that the defect held. A relaxation stops, often at its first step in the second functional, once it is predicted to gain under 4 meV more in the first or 8 meV in the second, and that gain is counted. One that runs out of steps may have up to 50 meV left. The size correction (after Kumagai and Oba) uses a static permittivity of 7.3 to 14.3 by axis.", "The 4f electrons of Pr are held in the core, so any band edge, level or trapping that they would bring is left out.", "Only the nearest neighbours are listed, so longer bonds may be left out.", "The remaining notes are on the crystal's structure and ground state.", "Ho is calculated as trivalent, with its 4f electrons held in the core, so their moment and levels are left out. Its PAW file is pslibrary's, regenerated with an added f projector that was set by agreement with VASP.", "The gap in r²SCAN+rVV10 is typically 20 to 30% too narrow, by our tests.", "With spin–orbit coupling a gap in r²SCAN+rVV10 is usually too narrow, so it needn't be nearer the real one than the gap without.", "The ground state's values with spin–orbit coupling are our DFT code's without it, plus the changes that VASP finds in r²SCAN, since our DFT code can't add it with our PAW files that hold 4f electrons in the core."], "caution": "Some of these results are doubtful; see the notes after them.", "structure": {"cell": {"a": 4.476, "b": 16.729, "c": 11.731}, "sites": [["Cs", "4c", 0, 0.2512, 0.25], ["Ho", "4a", 0, 0, 0], ["Cd", "4c", 0, 0.5414, 0.25], ["Te", "4c", 0, 0.936, 0.25], ["Te", "8f", 0, 0.3758, 0.5442]], "relaxed_in": "r²SCAN+rVV10", "starting_structure": "a measured one from the Crystallography Open Database"}, "values": {"host_band_gap_eV": 2.19, "stable_charges": [1, 0, -1], "transition_levels": [{"charges": "+1/0", "above_valence_band_eV": 1.66, "below_conduction_band_eV": 0.53}, {"charges": "0/-1", "above_valence_band_eV": 2.09, "below_conduction_band_eV": 0.1}]}, "ground_state": {"method": "r²SCAN+rVV10", "program": "our DFT code", "energy_above_hull_meV_per_atom": 0, "magnetic_order_without_4f_moments": "none"}, "notes_on_the_results": {"notes": ["VASP then ran HSE06 on four of the defect's structures and on the perfect cell, with the atoms held. Those are the states that were stable in r²SCAN or might become so, and the hybrid hasn't tested any other charge. The valence-band top is the perfect cell's highest level, moved by r²SCAN's step from its k-point to the true top, and the gap of 2.2 eV is HSE06's by our DFT code. These values leave out spin–orbit coupling, which narrows the ground state's gap by 0.25 eV. The 4f electrons of Ho are held in the core, so any band edge, level or trapping that they would bring is left out.", "As the Fermi level rises through the gap, the defect's charge goes from +1 to 0, then −1. (+1/0) lies 1.66 eV above the valence-band top and 0.53 eV below the conduction-band bottom. (0/−1) lies 2.09 eV above the valence-band top and 0.10 eV below the conduction-band bottom.", "Counting from the valence-band top, the study from r²SCAN+rVV10's energies, in the same gap, has (+1/0) at 1.51 eV; (0/−1) unsettled at 2.12 eV. That study's energy at a charge of 0 isn't plain r²SCAN's, whose self-interaction tends to spread a carrier. The trapped electron's energy is taken from its orbital, as calculated in the same structure without that carrier. Not all of that study's levels are settled.", "At a charge of +1, it has 4 Te at 2.96 to 3.00 Å, where Cd had 4 Te at 2.78 to 2.85 Å, and lies 0.4 Å off the site. At a charge of 0, with one unpaired electron and 42% of the atoms' spin on one Pr, it has 4 Te at 3.01 to 3.04 Å, where Cd had 4 Te at 2.78 to 2.85 Å, and lies 0.4 Å off the site. At a charge of −1, it has 4 Te at 3.03 to 3.10 Å and 2 Ho at 3.63 Å, where Cd had 4 Te at 2.78 to 2.85 Å and 2 Ho at 3.75 Å, and lies 0.4 Å off the site.", "With self-interaction taken out, the study in r²SCAN traps an electron 0.69 eV from the conduction-band bottom, at a charge of 0. Methods can differ by half an eV or more on such a carrier, even on one structure.", "The level (0/−1) lies so near the conduction-band bottom that the charge −1 may not be stable.", "The remaining notes are on the crystal's structure and ground state.", "The ground state's band edges weren't searched for again with spin–orbit coupling, so its gap with that may be too wide."]}, "run_times": {"this_property": ["Our DFT code, r²SCAN single point, 2 runs (12 atoms): 14 s (24 k-points) and 29 s (120 k-points) on 4 vCPUs (Intel Xeon).", "Our DFT code, r²SCAN single point with band energies (12 atoms, 24 k-points, bands at 48 k-points): 6 s on 16 vCPUs (AMD EPYC).", "Our DFT code, r²SCAN single point with band energies, 2 runs (12 atoms): 20 s (24 k-points, bands at 8 k-points) and 31 s (81 k-points, bands at 4 k-points) on 4 vCPUs (Intel Xeon).", "Our DFT code, HSE06 single point with band energies (12 atoms, 24 k-points, bands at 1 k-point): 2.5 min on 16 vCPUs (AMD EPYC).", "Our DFT code, r²SCAN DFPT Γ-point phonons, permittivity and Born charges with their ground state (12 atoms, 48 k-points, 256-point k-mesh for the field's response in a reduced basis): 9.7 min on 16 vCPUs (AMD EPYC).", "pydefect, finite-size charge corrections, 17 runs: 2 to 3 s each on 4 vCPUs (AMD EPYC), summing to 38 s.", "Its runs, timed or not, include those on the perfect crystal, and the semilocal search for the defect's structures."]}}